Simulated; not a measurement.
{"formula": "Ag3AuZn3", "space_group": "Cmmm", "property": "electric field gradients and quadrupole couplings", "method": {"name": "r²SCAN", "program": "dft", "known_error": "These runs use's own PAW data, which differ from the ground state's."}, "notes": ["The gradients are for atoms at rest. Vzz is the tensor's principal value of largest size. A coupling is the size of eQVzz/h, for the isotope's tabulated quadrupole moment Q (Stone, IAEA, INDC(NDS)-0833, 2021). A site's number counts its element's sites in the structure's order.", "Spin–orbit coupling is left out, which can move the gradients at and beside Au. In our tests it moved some heavy elements' by next to nothing, and Bi's in Bi₂Se₃ by over half."], "caution": "Some of these results are doubtful; see the notes after them.", "values": {"sites": {"Ag1": {"Vzz_1e21_V_per_m2": 2.65, "asymmetry": 0.84}, "Ag2": {"Vzz_1e21_V_per_m2": -4.56, "asymmetry": 0.79}, "Ag3": {"Vzz_1e21_V_per_m2": 5.45, "asymmetry": 0.33}, "Au": {"Vzz_1e21_V_per_m2": -3.51, "asymmetry": 0.71, "Vzz_axis": "along a", "isotope": "197Au", "quadrupole_coupling_size_MHz": 46.4, "highest_NQR_line_MHz": 25.1}, "Zn1": {"Vzz_1e21_V_per_m2": 3.25, "asymmetry": 0.73, "isotope": "67Zn", "quadrupole_coupling_size_MHz": 9.57, "highest_NQR_line_MHz": 2.65}, "Zn2": {"Vzz_1e21_V_per_m2": 3.31, "asymmetry": 0.3, "isotope": "67Zn", "quadrupole_coupling_size_MHz": 9.75, "highest_NQR_line_MHz": 2.87}}}, "structure": {"cell": {"a": 9.257, "b": 9.41, "c": 5.398}, "sites": [["Ag", "4g", 0.2459, 0, 0], ["Ag", "4h", 0.3397, 0, 0.5], ["Ag", "4i", 0, 0.3357, 0], ["Au", "4j", 0, 0.2372, 0.5], ["Zn", "4k", 0, 0, 0.2481], ["Zn", "8m", 0.25, 0.25, 0.2498]], "relaxed_in": "r²SCAN", "starting_structure": "a calculated one from the Alexandria database"}, "ground_state": {"method": "r²SCAN", "program": "dft", "energy_above_hull_meV_per_atom": 72, "magnetic_order": "none"}, "notes_on_the_results": {"notes": ["At Au, a coarser mesh of k-points changes the gradient by 8%.", "By Löwdin's projections in the DFT code, Au's d orbitals hold 9.79 electrons, and dxy + dx²−y² − (dxz + dyz)/2 − dz² is +0.01, with z along the axis of Vzz. These counts move charge from anions to cations, so they compare only between sites with like neighbours, and to about 0.03 electron. A positive imbalance makes Vzz more positive, but uneven p orbitals, which aren't counted, often outweigh it.", "The gradient at Au is less sure than the known error says. Those of linear gold(I) were 11 to 38% too small, and those of square-planar gold(III) up to 1.9 mm/s off, most of all where the measured one is near zero.", "At Ag1, Ag2, Ag3, Zn1 and Zn2, a coarser mesh of k-points may change the gradient by up to a quarter, or by 0.04 × 10²¹ V/m² where it is small.", "Where the asymmetry is near 1, Vzz's sign and axis say little."]}, "run_times": {"this_property": ["r²SCAN single point with electric field gradients (14 atoms, 800 k-points): 2.6 min on 4 vCPUs (Intel Xeon).", "r²SCAN single point with electric field gradients on a coarser k-mesh as a check (14 atoms, 384 k-points): 1.9 min on 4 vCPUs (Intel Xeon).", "r²SCAN single point (14 atoms, 384 k-points): 33 s on 16 vCPUs (Intel Xeon).", "Together these used 27 vCPU-minutes."]}}